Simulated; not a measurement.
{"film": "CoSi2", "face": "CoSi₂(111)", "precursor": "CoCl2", "co_reactants": ["SiHCl3", "H2"], "about": "A calculated cycle of thermal atomic layer deposition (ALD), in growth on one face of the film itself, so it says nothing of nucleation on another material. Its values are calculated, and use a measurement only where they say so. The precursor and the process may never have been tried, and volatility wasn't calculated. * marks an adsorbed species, (g) a gas and (s) a solid. Formulas show which atoms are joined, and no multiple bonds.", "caveat": "In rev-vdW-DF2's tests of this slab with Cl, CO and an adatom, a finer k-mesh than the energies' moved an energy of adsorption by up to 0.02 eV (1.6%), a wider cell (where the site was the same) by 0.01 eV (1.2%), and more held layers by 0.09 eV (7.5%), where the percentages are of those energies' mean size.", "series": ["Thermal ALD on CoSi₂(111) with SiHCl3 and then H2, in which the metal's precursor changes", "Thermal ALD on CoSi₂(111) from CoCl2, in which the co-reactant changes", "Thermal ALD from CoCl2 and SiHCl3 and then H2, in which the film or its face changes"], "conditions": "CoCl2 at 10 Pa for 2 s, then SiHCl3 at 100 Pa for 10 s, then H2 at 100 Pa for 10 s, each followed by 5 s in vacuum. Single CoCl2 units are in equilibrium with larger molecules, which are taken to land as such units with no barrier.", "method": {"slab": "The slab was cut from the crystal at rev-vdW-DF2's lattice (a = 5.349 Å), and is 10.7 Å thick, with its lowest 50% of atoms held and Si outermost. In rev-vdW-DF2 it had the lowest surface energy of 18 endings of 9 low-index faces that aren't polar, each in its smallest cell, at chemical potentials midway between those of the film's equilibria with its two neighbouring solids.", "dft": "Plane-wave PAW DFT in our DFT code. Each adsorbed fragment and each step was calculated alone on a slab about 11 to 14 Å wide. Learned potentials proposed poses and paths, and rev-vdW-DF2 gave the structures and the adsorbates' harmonic vibrations. r²SCAN+rVV10, optB88-vdW and RPBE are single points on those. optB88-vdW is close kin to rev-vdW-DF2, so their agreement shows little. RPBE has no dispersion, and can leave a molecule unbound on those structures, which acts as a false barrier to its landing, so its kinetics means little for bulky precursors.", "network": "The steps were listed by rule: the loss of each ligand, the scissions of small fragments, chosen transfers of H and of ligands, and the ways to volatile products. A step outside that list may be faster. A metal complex or silane that any of our cycles doses is taken only in the pose in which it lands, even where a step makes it on the face. Some have a form that is lower by 0.2 to about 2 eV, so such a step can be far too slow.", "rates": "Harmonic transition-state theory, on the adsorbates' own modes less a saddle's lowest, with those under 50 cm⁻¹ raised to that, and ideal gases with their full entropy. There's no tunnelling, and equivalent paths count once. Diffusion and a molecule's landing in its adsorbed state are assumed to have no barrier. An atom joins or leaves a solid, with no barrier, as a bare adatom. On a flat face a lone one usually lies well above the solid, so the last ligand may leave more easily at a real step or island. A metal atom can also do so with one of the face's O, as at a kink, and in a further run with one halogen. Either can give etching, which may or may not be real. Where DFT's layers of a compound film's own elements, or of Al or Zn, gather into islands, atoms also pass straight between those and the solids, which can speed etching as well as growth, though a step's values are a lone adatom's. Other atoms first have to leave theirs.", "simulation": "Our own mean-field rate equations, with 15 sites a nm² and nothing fitted to measurements, ran from the clean face for up to 100 cycles. Residues can go on building up for thousands, so even a growth that isn't marked as still changing may later fall, or stop. By-products never return, one with a metal, Si or B but no C or H leaves no faster than its vapour pressure in that functional allows (where it isn't also a reactant, and the calculated solids and 100 Pa of O2 can make it up; RPBE's is often many powers of ten above the others', and can give false etching), and the face keeps its structure. In a cycle, residues stay on top and block the face, and a solid that their chemical potentials favour is only noted. The precursor was also run by itself, on the steps that all its cycles on this face share, and once more with its metal's carbides, nitrides, oxides and phosphides free to grow and one atomic layer of the film within reach. Any carbon of its own can also become graphite, with no barrier, in a third such run, and in no other. In those three its own O, and its N except on a nitride, are crowded as its other fragments are. No other solid has a surface of its own, so the model can miss the growth of an oxide that ends a real window. The cycles ended sooner only where they repeated exactly, or were very slow to integrate. Any others are marked as still changing if their deposit varied by over 5% plus 0.005 atoms a nm² in the last 30, unless they swing. A swing's mean can depend on the time steps. The metal and each calculated compound of the film's two elements can grow, with no barrier to nucleation or to mixing, though a bare metal atom reaches a compound only through its pure solid, and one atomic layer of the earlier film can react in each cycle, or in the whole of a reactant's run by itself. Many windows rest on that depth. Si or B that nothing takes up stays adsorbed, so its dose limits itself by assumption. Bare foreign adatoms that are under 1e-20 a site name no solid, unless the face also holds islands of them, or bare carbon chains.", "crowding": "A fragment's binding weakens as in DFT's layers of it, or of one with the same two or more atoms other than H, and steeply beyond the densest, which a small cell can make too sharp for a large ligand. Any other, and NH3, is raised by the layer's spreading pressure times its van der Waals footprint, and if it's volatile by at most its binding. Any attraction in DFT's layers is left out, unless single atoms gather into islands. A gas with a calculated vapour pressure counts as volatile above 1e-4 Pa, a sharp switch that can itself start or stop the growth. Only this cycle's own layers lend their curves, so another cycle on this face may crowd the same fragment differently. A molecule that may lie on top of the layer takes almost no room, so one that evaporates slowly can pile up past a layer. A metal complex's saddle is raised as its reactants are, and any other by the mean of its two sides. There are no hydrogen bonds between unlike species, so NH3 and H2O are hindered too much. In 5678 of our rev-vdW-DF2 calculations of a fragment or a saddle in a layer of another, made after this rule was chosen, the mean rise was 0.52 eV, and 0.80 eV by this rule, whose mean error was 0.50 eV (77% of the rises' mean size). 40% of those layers were of O, CO, Cl or F, and 75% on pure metals. A full layer can jam, since a step's products need their whole size in it, which can give a false lack of growth. Growth can be very sensitive to those sizes: making one residue 7% smaller cut one cycle's a hundredfold, and giving fragments that differ only in H their own sizes, in place of one, moved some onsets by over 200 K, in several functionals alike. The model also assumes that H crowds only H, that bare metal atoms crowd only each other, that a co-reactant's own O, N, halogen, Si, B, Al or Zn species crowd only each other (but for O beside a halide or oxide precursor), and that all the rest crowd each other. In DFT's layers those groups do crowd each other. The assumption stands in for a real layer's defects and for reactions on top of it, so the groups' amounts can add up to more than a real face holds. One further run has a single group."}, "checks_against_measurements": ["This model missed our pass mark against published processes (70% of each outcome right, and temperatures within 50 K, better than guessing their median and 75% in order). So did an earlier version, whose cases guided its changes. It ran at its own doses, on flat faces, and is fitted to no case, but wasn't built blind to any. Growth counted, self-limited or not, at any temperature that the paper tried, unless one foreign solid stayed favoured. The figures are rev-vdW-DF2's. Its new cases are too few for a pass. Of 6 processes that grew the metal, it grew it in 3, but all of those are just old cases with one more dose. In 6 that grew an oxide or a nitride, it grew no metal, but nothing else either. For 7 precursors, its temperatures of decomposition were a mean 219 K from the published ones (42% of the absolute temperature; +162 K with its sign), or 120 K (23%; +40 K) if their carbon can become graphite, against 85 K for guessing their median. Many of the published ones are only upper bounds, and one is disputed. On the old cases, which are no test of the changes, it grew the metal in 19 of the 24 that did (RPBE in 4, and rev-vdW-DF2 in 2 if every adsorbate crowds every other), and wrongly in 3 of the 11 that didn't. It was off by 78 K (16%; +58 K) in 18 lowest reported temperatures of growth, against 47 K for guessing, and by 267 K (50%; +255 K) in 8 of decomposition, or 126 K (24%; +37 K) with graphite, against 86 K. Temperatures outside 50 to 650 °C count as those ends, and without graphite 9 of the 15 precursors didn't decompose below 650 °C. Most of the processes that grew the metal burn the ligands of Ru, Rh or Ir, and none confirms the model's growth from a chloride, or of a silicide or an aluminide.", "Against the tabulated enthalpies of 26 whole reactions of 12 precursors (halides, carbonyls and RuO₄), for each molecule of precursor, the mean absolute error was 1.57 eV (47% of the mean size) in rev-vdW-DF2, 1.59 (47%) in r²SCAN+rVV10, 1.94 (57%) in optB88-vdW and 1.76 (52%) in RPBE. Every one was too far uphill in every method, so the methods' spread doesn't show this error. VASP repeated three of them in all but RPBE, and was a further 0.05 to 0.36 eV uphill (2% to 13% of the error). In rev-vdW-DF2, 93 differences between them of over 0.3 eV (5.1 on average) were 15% off, and 95% had the right sign. So rev-vdW-DF2 missed our pass mark (0.5 eV and 15%). For 3 that burn two precursors' ligands, the mean absolute error was 5.53 eV (8.9% of the mean size) in rev-vdW-DF2, 4.46 (7.1%) in r²SCAN+rVV10, 5.67 (9.1%) in optB88-vdW and 4.88 (7.8%) in RPBE. So rev-vdW-DF2 missed our pass mark (the same).", "Against 15 barriers of small molecules on Ru, Rh, Ir and NiAl, derived from measurements (three are those of functionals that match molecular beams, one of them RPBE), the mean absolute error was 0.41 eV (46% of the mean size) in rev-vdW-DF2, 0.50 (55%) in r²SCAN+rVV10, 0.35 (39%) in optB88-vdW and 0.16 (18%) in RPBE. On average rev-vdW-DF2 put the 7 from the gas 0.56 eV (77%) too low, the 5 splittings on the surface 0.29 eV (31%) too low and the 3 recombinations 0.28 eV (22%) too high. In rev-vdW-DF2, 29 differences between them of over 0.2 eV (0.87 on average) were 58% off, and 86% had the right sign. So rev-vdW-DF2 missed our pass mark (0.2 eV and 25%, with differences under 50% off and 85% right in sign). RPBE met it. Trends between faces are barely tested. No measured case had a halogen, a precursor or a large ligand, or was on Mo or a silicide.", "Against 9 binding energies of H, O and small molecules on Ru, Rh and Ir, derived from measurements, the mean absolute error was 0.33 eV (29% of the mean size) in rev-vdW-DF2, 0.49 (43%) in r²SCAN+rVV10, 0.33 (29%) in optB88-vdW and 0.29 (25%) in RPBE. In rev-vdW-DF2, all of them were too strong. RPBE's error is mostly that of NH₃ and two alkanes, which it binds too weakly or not at all. In rev-vdW-DF2, 7 differences between them of over 0.2 eV (0.61 on average) were 25% off, and 100% had the right sign. So rev-vdW-DF2 missed our pass mark (0.2 eV and 25%, with differences under 50% off and 85% right in sign). Trends between faces are barely tested. No measured case had a halogen, a precursor or a large ligand, or was on Mo or a compound."], "this_network": {"fragments": 23, "steps": {"with a saddle": 30, "dropped, since a fragment of theirs falls apart by itself": 1}, "layers": 7}, "how_steps_are_given": "Each functional's list is the reaction energy and the barrier (electronic, in eV), and log10 of the rate constant per second at 200, 300 and 400 °C. All are for the bare face, and count from reactants that lie apart, so crowding changes them. A rate is the constant times each reactant's coverage, and a landing's is for one site at its dose's pressure. The bonds and the prefactor are rev-vdW-DF2's, and the prefactor goes with the electronic barrier at 300 °C. The lists of fastest steps rank only scissions, chosen transfers and desorption, and not additions or most other reverse steps, which may be faster.", "cycle": {"simulation": "rev-vdW-DF2's at 225 °C", "outcome": "self-limited growth, off the film's composition", "its last cycle's balance for each Co atom, to two figures, without traces but with side reactions, which an endless supply of gas can make huge": "0.5 [CoCl2]2(g) + 0.32 SiHCl3(g) + 0.94 H2(g) → 0.14 Co2Si(s) + 0.72 Co(s) + 0.18 SiCl4(g) + 2.2 HCl(g)", "route": "One closed route along that cycle's net flows, for one unit of Co. Others run beside it, so its net reaction needn't be the balance. On balance this route takes up no SiHCl3.", "net": {"reaction": "1/2 [CoCl2]2(g) + H2(g) → Co(s) + 2 HCl(g)", "electronic energy, and free energy at 200, 300 and 400 °C with each gas at 1 bar, in eV": {"rev-vdW-DF2": [-0.72, -0.91, -0.95, -0.99], "r²SCAN+rVV10": [-0.2, -0.38, -0.43, -0.46], "optB88-vdW": [-0.54, -0.73, -0.77, -0.81], "RPBE": [-0.4, -0.59, -0.63, -0.67]}, "agreement": "The functionals agree on the sign at 300 °C, where they differ by up to 0.52 eV, or 75% of its mean size.", "by_other_methods": {"about": "Enthalpy at 298 K, partly from measurement. The gases and the solid's free atoms are in each method, in Gaussians, with rev-vdW-DF2's vibrations. The atoms condense by their elements' measured enthalpies of sublimation (CRC Handbook, 2000), and a compound forms from its elements in rev-vdW-DF2. It has no spin–orbit coupling, whose lowering of a heavy atom would put deposition further downhill. No rate or simulation uses it. Against the tabulated enthalpies of 12 reductions of gaseous halides and oxides by H₂, the mean absolute error was 0.46 eV (20% of the mean size) in ωB97M-V, 0.55 (23%) in ωB97M(2) and 0.35 (15%) in CCSD(T). So ωB97M-V missed our pass mark (0.5 eV and 15%). On the 26 reactions by which the slabs' methods were checked, the mean absolute error was 0.72 eV (21% of the mean size) in ωB97M-V, 0.85 (25%) in ωB97M(2) and 0.32 (9.4%) in CCSD(T). On the 3 that burn ligands, the mean absolute error was 1.68 eV (2.7% of the mean size) in ωB97M-V, 1.68 (2.7%) in ωB97M(2) and 0.32 (2.1%) in CCSD(T) (on the 1 that gave a value). No scored case had Rh or Ir. The double hybrid ωB97M(2) can break down on Ni and Co complexes: it gives 4.0 eV for Ni(CO)4 → Ni + 4 CO, over twice CCSD(T)'s 1.9. No scored case had Co.", "enthalpy_at_25_°C_eV": {"ωB97M-V": -0.28, "ωB97M(2)": -0.16}}}, "doses": [{"dose": "CoCl2", "sum": "1/2 [CoCl2]2(g) → Co(s) + 2 Cl*", "steps": [{"step": "[CoCl2]2(g) → 2 CoCl2*", "times": "1/2", "rev-vdW-DF2": [-5.55, 0.0, 3.7, 3.6, 3.3], "r²SCAN+rVV10": [-4.56, 0.0, 3.7, 3.5, 2.7], "optB88-vdW": [-5.26, 0.0, 3.7, 3.6, 3.1], "RPBE": [-3.68, 0.0, 3.1, 1.4, 0.1]}, {"step": "CoCl2* → CoCl* + Cl*", "rev-vdW-DF2": [-0.06, 0.24, 10.2, 10.6, 10.9], "r²SCAN+rVV10": [-0.07, 0.3, 9.5, 10.1, 10.4], "optB88-vdW": [-0.04, 0.26, 10.0, 10.5, 10.8], "RPBE": [-0.05, 0.31, 9.4, 10.0, 10.4], "bonds_at_the_saddle": "Co–Cl 2.66 Å", "log10_prefactor": 12.7}, {"step": "CoCl* → Co* + Cl*", "rev-vdW-DF2": [-0.01, 8.1, 8.9, 9.5], "r²SCAN+rVV10": [-0.33, 0.17, 10.9, 11.2, 11.4], "optB88-vdW": [0.01, 0.46, 7.8, 8.6, 9.3], "RPBE": [0.02, 0.52, 7.2, 8.2, 8.8], "bonds_at_the_saddle": "Co–Cl 2.71 Å", "log10_prefactor": 12.7}, {"step": "Co* → Co(s)", "reaction_energy_eV": {"rev-vdW-DF2": 0.24, "r²SCAN+rVV10": 0.29, "optB88-vdW": 0.21, "RPBE": 0.38}}]}, {"dose": "H2", "sum": "H2(g) + 2 Cl* → 2 HCl(g)", "steps": [{"step": "H2(g) → H2*", "rev-vdW-DF2": [-0.05, 0.0, 5.8, 5.7, 5.7], "r²SCAN+rVV10": [-0.04, 0.0, 5.8, 5.7, 5.7], "optB88-vdW": [-0.06, 0.0, 5.8, 5.7, 5.7], "RPBE": [0.01, 0.01, 5.8, 5.7, 5.7]}, {"step": "H2* → 2 H*", "rev-vdW-DF2": [-0.66, 0.56, 5.0, 6.0, 6.7], "r²SCAN+rVV10": [-0.96, 0.4, 6.6, 7.4, 7.9], "optB88-vdW": [-0.55, 0.62, 4.4, 5.5, 6.3], "RPBE": [-0.55, 0.66, 4.0, 5.1, 6.0], "bonds_at_the_saddle": "H–H 0.77 Å", "log10_prefactor": 10.9}, {"step": "Cl* + H* → HCl*", "times": "2", "rev-vdW-DF2": [1.07, 1.29, 0.7, 3.0, 4.7], "r²SCAN+rVV10": [1.38, 1.6, -2.5, 0.3, 2.4], "optB88-vdW": [1.01, 1.28, 0.9, 3.1, 4.8], "RPBE": [0.81, 1.18, 1.9, 4.0, 5.5], "bonds_at_the_saddle": "Cl–H 1.49 Å", "log10_prefactor": 14.4}, {"step": "HCl* → HCl(g)", "times": "2", "rev-vdW-DF2": [0.22, 0.22, 12.0, 12.2, 12.4], "r²SCAN+rVV10": [0.22, 0.22, 12.0, 12.3, 12.4], "optB88-vdW": [0.25, 0.25, 11.6, 12.0, 12.2], "RPBE": [0.0, 0.0, 13.0, 13.1, 13.1], "log10_prefactor": 14.2}]}]}, "competing_reactions": {"fastest_steps_of_each_reactant_and_ligand": {"CoCl2*": [{"step": "CoCl2* → CoCl* + Cl*", "values": "as above"}, {"step": "CoCl2* + Si* → CoCl* + SiCl*", "rev-vdW-DF2": [-0.31, 0.51, 7.4, 8.4, 9.0], "r²SCAN+rVV10": [-0.45, 0.58, 6.6, 7.7, 8.5], "optB88-vdW": [-0.29, 0.41, 8.5, 9.2, 9.8], "RPBE": [-0.54, 0.56, 6.9, 7.9, 8.7], "bonds_at_the_saddle": "Co–Cl 3.50 Å, Cl–Si 2.96 Å", "log10_prefactor": 12.8}, {"step": "CoCl2* + H* → CoCl* + HCl*", "note": "Its top is the highest of several saddles.", "rev-vdW-DF2": [1.02, 1.07, 2.2, 4.3, 5.7], "r²SCAN+rVV10": [1.31, 1.31, 0.4, 3.0, 4.8], "optB88-vdW": [0.97, 1.04, 2.5, 4.5, 5.9], "RPBE": [0.76, 0.91, 4.0, 5.7, 6.9], "bonds_at_the_saddle": "Co–Cl 2.92 Å, Cl–H 1.32 Å", "log10_prefactor": 13.7}, {"step": "CoCl2* → CoCl2(g)", "rev-vdW-DF2": [3.55, 3.55, -19.6, -13.1, -8.6], "r²SCAN+rVV10": [2.99, 2.99, -13.6, -8.2, -4.4], "optB88-vdW": [3.37, 3.37, -17.6, -11.5, -7.3], "RPBE": [2.37, 2.37, -6.9, -2.7, 0.2], "log10_prefactor": 18.1}], "SiHCl3*": [{"step": "SiHCl3* → SiHCl3(g)", "rev-vdW-DF2": [0.39, 0.39, 12.4, 12.9, 13.1], "r²SCAN+rVV10": [0.41, 0.41, 12.2, 12.7, 13.1], "optB88-vdW": [0.5, 0.5, 11.2, 11.9, 12.4], "RPBE": [-0.22, 0.0, 13.0, 13.1, 13.1], "log10_prefactor": 16.3}, {"step": "SiHCl3* → SiCl3* + H*", "rev-vdW-DF2": [-1.03, 0.6, 6.7, 7.7, 8.4], "r²SCAN+rVV10": [-1.23, 0.54, 7.3, 8.2, 8.8], "optB88-vdW": [-0.86, 0.7, 5.7, 6.8, 7.7], "RPBE": [-0.66, 0.72, 5.4, 6.6, 7.5], "bonds_at_the_saddle": "Si–H 1.65 Å", "log10_prefactor": 13.0}, {"step": "SiHCl3* → SiHCl2* + Cl*", "rev-vdW-DF2": [-0.77, 1.02, 1.5, 3.4, 4.7], "r²SCAN+rVV10": [-0.96, 1.0, 1.8, 3.7, 4.9], "optB88-vdW": [-0.62, 1.11, 0.6, 2.7, 4.1], "RPBE": [-0.36, 1.32, -1.6, 0.8, 2.5], "bonds_at_the_saddle": "Si–Cl 2.24 Å", "log10_prefactor": 12.4}], "H2*": [{"step": "H2* → H2(g)", "rev-vdW-DF2": [0.05, 0.05, 11.2, 11.2, 11.1], "r²SCAN+rVV10": [0.04, 0.04, 11.3, 11.3, 11.2], "optB88-vdW": [0.06, 0.06, 11.1, 11.1, 11.0], "RPBE": [-0.01, 0.0, 11.9, 11.7, 11.6], "log10_prefactor": 11.6}, {"step": "H2* → 2 H*", "values": "as above"}, {"step": "H2* + Cl* → HCl* + H*", "rev-vdW-DF2": [0.42, 1.11, -1.5, 0.4, 1.7], "r²SCAN+rVV10": [0.42, 1.16, -2.0, 0.0, 1.4], "optB88-vdW": [0.46, 1.15, -1.8, 0.1, 1.5], "RPBE": [0.26, 1.15, -1.9, 0.1, 1.4], "bonds_at_the_saddle": "H–H 1.06 Å, H–Cl 1.54 Å", "log10_prefactor": 10.2}]}, "the_precursor_alone": {"about": "One dose and purge of the precursor on the clean face at 400 °C, in rev-vdW-DF2's simulation.", "gases_given_off_less_taken_up_per_nm2": {"Cl2(g)": 14, "[CoCl2]2(g)": -13, "CoCl2(g)": -12, "SiCl4(g)": 9.1, "SiCl2(g)": 0.84}, "left_on_each_nm2": {"Cl*": 7.9, "Co*": 3.6, "CoCl*": 0.064, "CoCl2*": 0.058}, "doubt": "For its gases to leave at 400 °C, the model's crowding has to weaken their binding: Cl2's by at least 1.3 eV. On a real face they may stay, or react in another way.", "one_of_its_routes": "[CoCl2]2(g) → 2 Co(s) + 2 Cl2(g)", "steps": [{"step": "[CoCl2]2(g) → 2 CoCl2*", "values": "as above"}, {"step": "CoCl2* → CoCl* + Cl*", "times": "2", "values": "as above"}, {"step": "CoCl* → Co* + Cl*", "times": "2", "values": "as above"}, {"step": "2 Cl* → Cl2(g)", "times": "2", "note": "No minimum was found for Cl2*, whose pieces stand for it.", "rev-vdW-DF2": [3.61, 3.61, -22.1, -15.6, -11.0], "r²SCAN+rVV10": [4.12, 4.12, -27.6, -20.1, -14.8], "optB88-vdW": [3.59, 3.59, -21.9, -15.4, -10.8], "RPBE": [2.9, 2.9, -14.6, -9.3, -5.7], "log10_prefactor": 16.2}, {"step": "Co* → Co(s)", "times": "2", "values": "as above"}]}, "by_thermodynamics": {"about": "Each reactant's most favourable overall reaction by itself or with the film, whatever its rate, among the calculated solids and this network's gases, by rev-vdW-DF2's free energy at 300 °C.", "CoCl2": {"reaction": "3 CoSi2(s) + [CoCl2]2(g) → 5 CoSi(s) + SiCl4(g)", "electronic energy, and free energy at 200, 300 and 400 °C with each gas at 1 bar, in eV": {"rev-vdW-DF2": [-6.18, -5.7, -5.6, -5.5], "r²SCAN+rVV10": [-4.84, -4.35, -4.26, -4.16], "optB88-vdW": [-5.68, -5.19, -5.1, -5.0], "RPBE": [-5.32, -4.83, -4.74, -4.64]}, "agreement": "The functionals agree on the sign at 300 °C, where they differ by up to 1.34 eV, or 27% of its mean size."}, "SiHCl3": {"reaction": "SiHCl3(g) → 1/4 Si(s) + 3/4 SiCl4(g) + 1/2 H2(g)", "electronic energy, and free energy at 200, 300 and 400 °C with each gas at 1 bar, in eV": {"rev-vdW-DF2": [-0.01, -0.08, -0.09, -0.1], "r²SCAN+rVV10": [0.0, -0.07, -0.08, -0.09], "optB88-vdW": [0.0, -0.06, -0.07, -0.09], "RPBE": [0.08, 0.01, 0.0, -0.01]}, "agreement": "The functionals disagree on the sign at 300 °C, where they differ by up to 0.09 eV."}, "H2": "none"}, "decomposition_in_the_gas": {"method": "Single points in Gaussian bases in our DFT code, on PBE0-D3(BJ) structures, for the single steps that a search with the learned potential OrbMol-v2 found likeliest. Saddles have transition-state theory's rates, and bonds that break without one a ceiling, from rejoining at every collision. The rates are for 10 Pa of the vapour in 100 Pa of N2, and are forward ones alone, so less is lost where the products rejoin. Surfaces, chains and routes of several steps aren't counted, and can be far faster. Against 5 measured rates of silanes' and aluminium alkyls' eliminations at high pressure, the rates were off by a mean factor of 18.1 in ωB97M-V, 19.8 in PBE0-D3(BJ) and 86.0 in r²SCAN-D4. As free-energy barriers, in ωB97M-V, 8 differences between them of over 0.2 eV (0.68 on average) were 29% off, and 100% had the right sign. So ωB97M-V missed our pass mark (tenfold, with differences under 50% off and 85% right in sign). No transition metal's rate was checked, nor the slowing at low pressure. These rates aren't in the simulation.", "CoCl2": {"fastest_at_400_°C": "CoCl2 → CoCl + Cl", "doubts": ["The splitting of Co2Cl4 isn't counted as decomposition. In ωB97M-V, under 0.1% of the formula units in 10 Pa are single CoCl2 at 100 °C, and 99.2% at 400 °C. The total lacks their reactions with each other, and the oligomers' own channels."], "log10 of a ceiling on the calculated channels' forward rate per second at 200, 300 and 400 °C": {"ωB97M-V": [-34.8, -26.1, -20.5], "PBE0-D3(BJ)": [-35.9, -26.8, -21.1], "r²SCAN-D4": [-36.8, -27.6, -21.7], "ωB97M(2)": [-34.3, -25.6, -20.1], "CCSD(T)": [-36.7, -27.6, -21.9]}}, "SiHCl3": {"fastest_at_400_°C": "SiHCl3 → SiCl2 + HCl", "log10 of the calculated channels' forward rate per second at 200, 300 and 400 °C": {"ωB97M-V": [-18.0, -12.5, -8.6], "PBE0-D3(BJ)": [-16.2, -11.0, -7.4], "r²SCAN-D4": [-15.6, -10.5, -7.0], "ωB97M(2)": [-18.8, -13.1, -9.2], "CCSD(T)": [-18.4, -12.8, -8.9]}}, "H2": {"fastest_at_400_°C": "H2 → 2 H", "log10 of a ceiling on the calculated channels' forward rate per second at 200, 300 and 400 °C": {"ωB97M-V": [-39.8, -31.6, -25.8], "PBE0-D3(BJ)": [-38.0, -30.1, -24.5], "r²SCAN-D4": [-39.4, -31.3, -25.6], "ωB97M(2)": [-39.8, -31.6, -25.8], "CCSD(T)": [-40.2, -31.9, -26.1]}}}}, "simulated_growth": {"about": "Simulated every 25 °C. Growth is the metal's atoms a nm² in the last cycle, and counts from 0.15. It's unlimited, as in chemical vapour deposition, if it's over 30 or if a dose of the precursor by itself still deposits over a quarter as much after 200 to 1,900 s of it, on the shared steps, which lack any traps or routes that this cycle's add. That deposit may then still be changing, by tenfold or more. What one reactant deposits otherwise is named at about that share, and etching is a net loss of the metal. Such rates assume an endless supply of gas. Self-limited growth needn't be saturated, since the cycle may clear the residues that stop a reactant by itself. A window is where growth is self-limited, the metal's share of the deposit is within 9 at.% of the film's, the precursor doesn't go on depositing with its residues, and no foreign solid is named. One is named only if it's favoured at the end of every dose (in unlimited growth, of the precursor's), among the elements and the incomplete set of compounds, nearly all binary, that were calculated. The face also has to hold over one atom a nm² of each of its foreign elements, even if only in whole ligands, so a solid may be favoured within a window too. Of several, the one that gains most for each of its atoms is named, though another may be more stable. All four functionals put every checked deposition from a halide, a carbonyl or RuO4 too far uphill, by about half of its enthalpy's mean size, so a lack of growth, or etching, may be false even where they agree.", "doubt": "For this halide the functionals may err downhill. rev-vdW-DF2's enthalpy of 1/2 [CoCl2]2(g) → Co(s) + Cl2(g) at 25 °C is 0.99 eV, 40% under ωB97M-V's 1.66 (which uses the metal's measured sublimation), and optB88-vdW's is near it. So their growth, above all by the precursor alone, may be false or begin too cold. Any metal from the precursor by itself grows at this compound face's rates, though it would soon cover the face, so such growth may be false. In rev-vdW-DF2 CoCl2's dose is over 10,000 times its vapour pressure at 50 to 225 °C, so it would probably just condense there. The model doesn't let it, so any growth there may be false. In rev-vdW-DF2 at 275 to 400 °C a dose converts or removes nearly all of the main solid in the one layer within reach, so with a deeper reach it might go on. Near or below the simulated amounts of Cl*, DFT's layers rebuild the face or react, so their saturation is unsure, and a real face may go on reacting.", "rev-vdW-DF2": {"°C": [100, 150, 200, 250, 300, 350, 400], "Co in a cycle": [7.5, 14, 21, 33], "Si in a cycle": [0, 6.3, 14, 33], "Co from the precursor alone": [0, 0, 0.02, 0.19, 5.0, 14], "at_50_°C_where_the_cycles_give_no_growth": {"left_on_each_nm2": {"Cl*": 8.1, "SiCl3*": 3.3, "Co*": 3.2, "H*": 0.5}, "most_limiting_step": "H2* → 2 H*, in the dose and purge of H2. Its barrier on the bare face is 0.56 eV. Made ten times faster both ways, it raises the growth a few cycles later from 0.087 to 0.36, the most of 4 tried that pile up no residue. Over the last 20 of 200 more cycles the mean growth is 0.36 with that haste, and 0.088 without."}}, "r²SCAN+rVV10": {"outcomes": {"50 to 125 °C": "no growth of CoSi2, with solid CoCl2 favoured", "150 °C": "no growth of CoSi2", "175 to 300 °C": "self-limited growth, off the film's composition", "325 to 550 °C": "self-limited growth, off the film's composition; a dose converts or removes nearly all of the main solid within reach, so the amounts may depend on that assumed depth", "575 °C": "no growth of CoSi2; a dose converts or removes nearly all of the main solid within reach, so the amounts may depend on that assumed depth", "600 to 650 °C": "etching; a dose converts or removes nearly all of the main solid within reach, so the amounts may depend on that assumed depth"}, "°C": [100, 150, 200, 250, 300, 350, 400], "Co in a cycle": [0.015, 0.14, 0.43, 7.0, 6.0, 4.8], "Si in a cycle": [0, 0, 0, 1.3, 2.3, 4.8], "Co from the precursor alone": [0, 0, 0, 0, 0, 0.0083, 0], "still_changing_in_the_last_cycle": "575 °C", "at_150_°C_where_the_cycles_give_no_growth": {"left_on_each_nm2": {"Cl*": 8.1, "H*": 4.5, "SiCl3*": 3.3, "Co*": 2.3}, "most_limiting_step": "Cl* + H* → HCl*, in the dose and purge of CoCl2. Its barrier on the bare face is 1.60 eV. Made ten times faster both ways, it raises the growth a few cycles later from 0.14 to 0.82, the most of 4 tried that pile up no residue. Over the last 20 of 200 more cycles the mean growth is 0.82 with that haste, and 0.14 without."}}, "optB88-vdW": {"°C": [100, 150, 200, 250, 300, 350, 400], "Co in a cycle": [0.31, 0.19, 18, 19], "Si in a cycle": [0, 7.8, 19], "Co from the precursor alone": [0, 0, 0.0092, 0.015, 0.073, 0.36], "at_75_°C_where_the_cycles_give_no_growth": {"left_on_each_nm2": {"Cl*": 8.1, "SiCl3*": 3.3, "Co*": 2.8, "H*": 0.58}, "most_limiting_step": "H2* → 2 H*, in the dose and purge of H2. Its barrier on the bare face is 0.62 eV. Made ten times faster both ways, it raises the growth a few cycles later from 0.084 to 0.28, the most of 4 tried that pile up no residue. Over the last 20 of 200 more cycles the mean growth is 0.28 with that haste, and 0.084 without."}}, "RPBE": {"outcomes": {"50 to 150 °C": "no growth of CoSi2", "175 to 500 °C": "self-limited growth, off the film's composition", "525 to 650 °C": "no growth of CoSi2"}, "°C": [100, 150, 200, 250, 300, 350, 400], "Co in a cycle": [0, 0.13, 0.84, 2.5, 2.4, 2.2, 1.4], "Si in a cycle": [0, -0.011, 0, 0, 0, 0, 0], "Co from the precursor alone": [0, -0.041, 0.011, 0, 0, 0, 0], "still_changing_in_the_last_cycle": "100 to 125 °C", "at_150_°C_where_the_cycles_give_no_growth": {"left_on_each_nm2": {"Co*": 3.9, "CoCl*": 3.0, "Cl*": 2.4, "CoCl2*": 0.19}, "most_limiting_step": "H2* → 2 H*, in the dose and purge of H2. Its barrier on the bare face is 0.66 eV. Made ten times faster both ways, it raises the growth a few cycles later from 0.13 to 0.83, the most of 6 tried that pile up no residue. Over the last 20 of 200 more cycles the mean growth is 0.78 with that haste, and 0.11 without."}}, "rev-vdW-DF2, if every adsorbate crowds every other": {"50 to 100 °C": "no growth of CoSi2, with solid CoCl2 favoured", "125 to 225 °C": "no growth of CoSi2", "250 to 275 °C": "unlimited growth, off the film's composition, with solid CoCl2 favoured", "300 °C": "self-limited growth, off the film's composition", "325 to 650 °C": "unlimited growth, off the film's composition"}, "rev-vdW-DF2, if a metal atom can join or leave the film with one halogen, as at a kink": {"50 °C": "no growth of CoSi2", "75 to 250 °C": "self-limited growth, off the film's composition", "275 to 350 °C": "self-limited growth, off the film's composition; a dose converts or removes nearly all of the main solid within reach, so the amounts may depend on that assumed depth", "375 to 625 °C": "unlimited growth, off the film's composition; a dose converts or removes nearly all of the main solid within reach, so the amounts may depend on that assumed depth", "650 °C": "unlimited growth, off the film's composition"}}, "one_simulated_cycle": {"about": "Cycle 16 of rev-vdW-DF2's simulation at 225 °C, on each nm². Only the largest amounts are given.", "doses": [{"dose": "CoCl2", "gases_given_off_less_taken_up": {"[CoCl2]2(g)": -3.1, "SiCl4(g)": 0.3, "Cl2(g)": 0.063, "CoCl2(g)": -0.022, "HCl(g)": 0.0062}, "left_after_its_purge": {"Cl*": 8.0, "Co*": 3.4, "SiCl3*": 1.5}, "change_in_solids": {"Co(s)": 11, "Co2Si(s)": -1.8}}, {"dose": "SiHCl3", "gases_given_off_less_taken_up": {"SiHCl3(g)": -2.0, "HCl(g)": 1.8, "SiCl4(g)": 0.77, "H2(g)": 0.11}, "left_after_its_purge": {"Cl*": 8.0, "Co*": 3.4, "SiCl3*": 1.8}, "change_in_solids": {"Co(s)": -1.7, "Co2Si(s)": 0.84}}, {"dose": "H2", "gases_given_off_less_taken_up": {"HCl(g)": 12, "H2(g)": -5.9, "SiCl4(g)": 0.053}, "left_after_its_purge": {"Co*": 3.4, "CoCl*": 1.1, "Cl*": 0.33}, "change_in_solids": {"Co(s)": -4.7, "Co2Si(s)": 1.8}}]}, "simulated_window_up_to_400_°C": {"rev-vdW-DF2": "none", "r²SCAN+rVV10": "none", "optB88-vdW": "none", "RPBE": "none", "agreement": "No functional has one.", "rev-vdW-DF2, if every adsorbate crowds every other": "none", "rev-vdW-DF2, if a metal atom can join or leave the film with one halogen, as at a kink": "none", "self-limited growth, without the window's other conditions": {"rev-vdW-DF2": "75 to 350 °C", "r²SCAN+rVV10": "175 to 400 °C", "optB88-vdW": "100 to 400 °C", "RPBE": "175 to 400 °C"}}}